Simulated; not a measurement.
{"formula": "LaTiNbO6", "space_group": "P-31c", "property": "effective masses", "method": {"name": "r²SCAN without spin–orbit coupling or phonons, as the bare bands' conductivity masses, averaged over each edge's carriers at 300 K", "program": "The DFT code and BoltzTraP2 26.3.1"}, "notes": ["A carrier's mass is the harmonic mean over directions.", "The distance to the next band is the least at one k-point, among the states within 0.1 eV of the edge.", "Coordinates of k are in the reciprocal axes of the conventional cell.", "The remaining notes are on the crystal's structure and ground state.", "In a wide-gap oxide of Ti, V, Nb, Ta, Mo or W, the gap in r²SCAN is typically 0 to 15% below the measured edge of absorption, by our tests."], "caution": "Some of these results are doubtful; see the notes after them.", "structure": {"cell": {"a": 5.216, "c": 10.322}, "sites": [["La", "2b", 0, 0, 0], ["Ti", "2c", "1/3", "2/3", 0.25], ["Nb", "2d", "2/3", "1/3", 0.25], ["O", "12i", 0.0035, 0.3758, 0.1444]], "relaxed_in": "r²SCAN", "starting_structure": "a calculated one from the Alexandria database"}, "values": {"electron_mass_mₑ": 6.0, "electron_masses_by_direction_mₑ": {"in the ab plane": 5.8, "along c": 6.2}, "electron_density_of_states_mass_mₑ": 13, "effective_density_of_conduction_states_at_300_K_per_cm3": 1.2e+21, "conduction_bottom_at": "near k = (0.62, −0.25, 0.13)", "distance_to_the_next_conduction_band_eV": 0.0, "hole_mass_mₑ": 1.8, "hole_masses_by_direction_mₑ": {"in the ab plane": 2.0, "along c": 1.5}, "hole_density_of_states_mass_mₑ": 3.1, "effective_density_of_valence_states_at_300_K_per_cm3": 1.4e+20, "valence_top_at": "Γ", "distance_to_the_next_valence_band_eV": 0.01}, "ground_state": {"method": "r²SCAN", "program": "dft", "energy_above_hull_meV_per_atom": 23, "magnetic_order": "none"}, "notes_on_the_results": {"notes": ["The remaining notes are on the crystal's structure and ground state.", "The crystal lies 23 meV per atom above another structure of this formula, one from the Materials Project in space group Pna2_1."], "on_the_method": {"known_error": "We have no test on bands as narrow as its electrons', whose masses depend strongly on the functional, and whose real carriers often hop as small polarons, while in our tests the holes' masses of nine semiconductors were 13% off HSE06's."}}, "run_times": {"this_property": ["r²SCAN single point with band energies, 2 runs (18 atoms, 48 k-points): 11 s (bands at 12 k-points) and 18 s (bands at 35 k-points) on 4 vCPUs (AMD EPYC).", "r²SCAN single point with band energies, 4 runs (18 atoms, 48 k-points): from 17 s (bands at 254 k-points) to 26 s (bands at 320 k-points) on 16 vCPUs, summing to 86 s.", "BoltzTraP2, band interpolation and Boltzmann transport (18 atoms, 12 bands, 478 irreducible k-points): 28 s on 4 vCPUs (AMD EPYC).", "Together these used 27 vCPU-minutes."]}}